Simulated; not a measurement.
{"formula": "CaZrPt2Ga2", "space_group": "P-3m1", "property": "optical response and colour of a metal", "method": {"name": "r²SCAN", "program": "dft", "known_error": "In our tests on 21 metals, its reflectance near 633 nm missed the measured one by 4 percentage points in the median, but by 19 to 28 in copper, TiN and AuAl₂, and in an earlier test by 38 in VN."}, "notes": ["The spectrum is that of independent particles, without local fields or spin–orbit coupling. The free electrons' damping isn't calculated, but taken as 0.1 eV. The transitions between bands are smeared by 0.1 eV, and their lifetimes, which would smooth peaks and dips, are left out.", "A reflectance is a flat surface's at normal incidence, and the colour is that of its mirror reflection in daylight. They and ε are means over polarisations. The film is free-standing and has that mean ε, and the sunlight is AM1.5G. The sphere is far smaller than the wavelength, and a value for a range is a mean over photon energy. The dip is the lowest clear local minimum from 390 to 750 nm, and its place is only rough.", "The lowest plasmon is taken as the first energy at which ε₁ rises through zero with an ε₂ under 2, or under 5 if that zero is sharp. The strongest peak of energy loss can lie far higher. Over 8 eV ε₁ often grazes zero, so the plasmon can be many eV wide, and another zero could have counted. Its energy hasn't been tested against measurement."], "values": {"unscreened_plasma_energy_of_free_electrons_eV": 4.45, "least_unscreened_plasma_energy_over_polarisations_eV": 4.01, "polarisation_of_plasmon_and_onset": "across c", "lowest_plasmon_eV": 13.42, "interband_onset_eV": null, "reflectance_percent": {"450 nm": 49, "550 nm": 41, "633 nm": 44, "650 nm": 46}, "permittivity_at_633_nm": {"ε1": 2.9, "ε2": 9.9}, "dip_in_reflectance": {"wavelength_nm": 580, "reflectance_percent": 39}, "interband_ε2": {"0.5 eV": 57, "0.75 eV": 25, "1 eV": 12, "1.25 eV": 9.9, "1.5 eV": 12, "2 eV": 9.5, "3 eV": 15, "5 eV": 7.4}, "colour_CIELAB": {"L*": 71, "a*": 1, "b*": -7, "C*": 8}, "sunlight_absorbed_by_an_opaque_piece_percent": 47, "daylight_through_a_10_nm_film_percent": 34, "width_of_hyperbolic_range_eV": 0.0, "absorption_of_a_small_sphere_in_water_um2_per_um3": {"400 to 700 nm": 15, "700 to 1350 nm": 8.3}, "mean_interband_ε2_from_800_to_2500_nm": 20}, "structure": {"cell": {"a": 4.4, "c": 6.979}, "sites": [["Ca", "1a", 0, 0, 0], ["Zr", "1b", 0, 0, 0.5], ["Pt", "2d", "1/3", "2/3", 0.3013], ["Ga", "2d", "1/3", "2/3", 0.7127]], "relaxed_in": "r²SCAN", "starting_structure": "a calculated one from the Alexandria database"}, "ground_state": {"method": "r²SCAN", "program": "dft", "energy_above_hull_meV_per_atom": 33, "magnetic_order": "none"}, "notes_on_the_results": {"notes": ["The free electrons' plasma energy is 4.45 eV (4.7 across c and 4.0 along c). The plasmon is given for light polarised across c, where the crystal conducts best. That polarisation's ε₁ first rises through zero at 2.04 eV, but with an ε₂ of 9.4 that is too damped to count as a plasmon. The lowest zero that is sharp, or has little loss, is the plasmon at 13.42 eV.", "Up to 8 eV, the mean ε₂ of the transitions between bands has local peaks of 13 at 1.6 eV, 17 at 2.6 eV and 8.7 at 5.4 eV. For light polarised across c, the ε₂ of the transitions between bands is already over 1 at 0.3 eV, the lowest energy that is looked at, so no onset is given. A clear window, in which it stays under 1 just above the plasmon, is looked for only where the plasmon lies under 5 eV.", "At 633 nm, by axis, ε is −2.1 + 10i across c and 13 + 9.1i along c. Depending on the polarisation, it reflects 48% across c and 38% along c, a contrast of 10 points.", "Between 0.5 and 5 eV, a small sphere of it in water absorbs with its most prominent peak at 2.01 eV, where its cross-section for each volume is 16 μm² per μm³ and ε is −0.85 + 9.6i for the polarisation that absorbs most. By 5 eV that cross-section has risen further, to 50. The sphere's plasmon needs ε₁ near −3.5 and a small ε₂.", "From 6.88 eV to 7.83 eV, ε₁ is negative for one polarisation and positive for another, and that is the widest of several such stretches. But to count as hyperbolic it has to be larger in size than ε₂ in both, and no such range is 0.05 eV wide. Within that stretch it comes nearest at 7.60 eV, where ε is −1.3 + 3.9i across c and 1.2 + 4.5i along c."]}, "run_times": {"this_property": ["r²SCAN single point with independent-particle optics (6 atoms, 700 k-points, 98 bands, k·p interpolation between the k-points): 71 s on 4 vCPUs (AMD EPYC)."]}}